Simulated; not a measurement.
{"formula": "Cu10Zn4FeGe5S20", "space_group": "C2", "property": "relaxed structure and formation energy", "method": {"name": "r²SCAN", "program": "dft", "known_error": "On compounds other than oxides and halides in our tests, it missed measured formation enthalpies by 0.06 eV per atom and volumes by 1.6% on average. Its competing phases and elements may have used any of our builds. Put on one zero, their energies agreed within 0.13 meV per atom in nine of ten, but about one magnetic run in fifty ended in another state."}, "notes": ["A learned potential took the relaxation's first steps, and DFT finished it. No distortion of lower symmetry was looked for, except any that an order of spins or orbitals brings, so the crystal may be unstable against one.", "The hull is built from a list of measured and predicted phases of these elements, in the same method. Most of those were relaxed by a learned potential and then loosely by DFT, which in a few left the potential's cell as it was.", "In our tests the cohesive energies of 22 transition metals missed by 0.4 eV per atom on average, and a compound carries its elements' errors in proportion.", "A label such as Cu1 counts that element's sites, in the structure's order.", "Our list of phases has no other structure of this formula, so none was compared.", "r²SCAN can choose the wrong magnetic order, or give one to a crystal that really has none."], "caution": "Some of these results are doubtful; see the notes after them.", "values": {"formation_energy_eV_per_atom": -0.543, "energy_above_hull_meV_per_atom": 4, "cohesive_energy_eV_per_atom": 3.74, "band_gap_eV": 0.8, "density_g_per_cm3": 4.39, "volume_Å3_per_atom": 18.49, "magnetic_order": "antiferromagnetic", "kind_of_order_is_decided_in_this_method": true, "net_moment_μB_per_formula_unit": 0.0, "dimensions_of_bonding": 3, "is_polar": true, "nearest_neighbours_Å": {"Ge–S": 2.25, "Cu–S": 2.28, "Fe–S": 2.32, "Zn–S": 2.35}, "neighbours": {"Cu1, Cu2, Cu3, Cu4 and Cu5": "4 S at 2.28 to 2.29 Å [CuS₄ tetrahedron]", "Zn1 and Zn2": "4 S at 2.35 Å [ZnS₄ tetrahedron]", "Fe": "4 S at 2.32 Å [FeS₄ tetrahedron]", "Ge1, Ge2 and Ge3": "4 S at 2.25 to 2.26 Å [GeS₄ tetrahedron]", "S1, S2, S4, S5, S6, S8, S9 and S10": "1 Ge at 2.25 to 2.26 Å, 2 Cu at 2.28 to 2.29 Å and 1 Zn at 2.35 Å", "S3 and S7": "1 Ge at 2.26 Å, 2 Cu at 2.28 to 2.29 Å and 1 Fe at 2.32 Å"}, "shortest_distances_of_other_pairs_Å": {"Cu–Fe": 3.72, "Cu–Ge": 3.72, "Cu–Cu": 3.73, "Zn–Ge": 3.73, "Cu–Zn": 3.74, "Fe–Ge": 3.74}, "lowest_mixture_of_other_formulas": [{"formula": "Cu2ZnGeS4", "space_group": "I-4", "share_of_atoms": 0.8, "formation_energy_eV_per_atom": -0.566, "structure_is_from": "our own calculations"}, {"formula": "Cu2FeGeS4", "space_group": "I-42m", "share_of_atoms": 0.2, "formation_energy_eV_per_atom": -0.471, "structure_is_from": "the Materials Project"}], "energy_above_that_mixture_meV_per_atom": 4}, "structure": {"cell": {"a": 11.836, "b": 5.285, "c": 23.651, "beta": 90.05}, "sites": [["Cu", "4c", 0.0011, -0.0006, 0.2501], ["Cu", "4c", 0.0981, 0.5, 0.8506], ["Cu", "4c", 0.1008, 0.4996, 0.35], ["Cu", "4c", 0.1986, 0.9981, 0.9506], ["Cu", "4c", 0.2003, 0.9997, 0.4499], ["Zn", "4c", 0.0996, 0.9994, 0.6], ["Zn", "4c", 0.2015, 0.4994, 0.2], ["Fe", "2a", 0, 0.4997, 0], ["Ge", "2b", 0, 0.4994, 0.5], ["Ge", "4c", 0.1013, 0.9996, 0.1001], ["Ge", "4c", 0.1989, 0.4992, 0.7001], ["S", "4c", 0.0483, 0.2421, 0.1741], ["S", "4c", 0.0491, 0.2569, 0.6769], ["S", "4c", 0.0483, 0.7553, 0.9239], ["S", "4c", 0.0535, 0.7414, 0.4262], ["S", "4c", 0.1453, 0.741, 0.7741], ["S", "4c", 0.1511, 0.7571, 0.2769], ["S", "4c", 0.1517, 0.2457, 0.0261], ["S", "4c", 0.15, 0.2571, 0.523], ["S", "4c", 0.2475, 0.2413, 0.3737], ["S", "4c", 0.2484, 0.2561, 0.877]], "relaxed_in": "r²SCAN", "before_relaxation": {"source": "a calculated one from the Alexandria database", "space_group": "C2", "cell": {"a": 11.944, "b": 5.335, "c": 23.866, "beta": 90.05}, "sites": [["Cu", "4c", 0.0001, 0, 0.2498], ["Cu", "4c", 0.0994, 0.5004, 0.8511], ["Cu", "4c", 0.1001, 0.4997, 0.3499], ["Cu", "4c", 0.1997, 0.997, 0.9509], ["Cu", "4c", 0.2001, 0.9998, 0.4498], ["Zn", "4c", 0.1, 0.9995, 0.6001], ["Zn", "4c", 0.2001, 0.4995, 0.1996], ["Fe", "2a", 0, 0.5007, 0], ["Ge", "2b", 0, 0.4996, 0.5], ["Ge", "4c", 0.0997, 0.9997, 0.0992], ["Ge", "4c", 0.1998, 0.4993, 0.7004], ["S", "4c", 0.0464, 0.2422, 0.1738], ["S", "4c", 0.0492, 0.257, 0.6772], ["S", "4c", 0.0501, 0.7504, 0.9253], ["S", "4c", 0.0537, 0.742, 0.4259], ["S", "4c", 0.1459, 0.7419, 0.7748], ["S", "4c", 0.1494, 0.7568, 0.2767], ["S", "4c", 0.1496, 0.2508, 0.0249], ["S", "4c", 0.1508, 0.257, 0.5229], ["S", "4c", 0.2465, 0.2417, 0.3737], ["S", "4c", 0.249, 0.2556, 0.8776]]}}, "notes_on_the_results": {"notes": ["Through their 4 S, Cu1, Cu3 and Cu5 each share corners with 4 Cu (Cu–S–Cu 110 to 111°), 4 Zn and 4 Ge. Through its 4 S, Cu2 shares corners with 4 Cu (Cu–S–Cu 110 to 111°), 3 Zn, 1 Fe and 4 Ge. Through its 4 S, Cu4 shares corners with 4 Cu (Cu–S–Cu 110°), 1 Zn, 3 Fe and 4 Ge. Through its 4 S, each Zn shares corners with 8 Cu and 4 Ge. Through its 4 S, Fe shares corners with 8 Cu and 4 Ge. Through their 4 S, Ge1 and Ge3 each share corners with 8 Cu and 4 Zn. Through its 4 S, Ge2 shares corners with 8 Cu, 2 Zn and 2 Fe.", "The formation energy is relative to fcc Cu, hcp Zn, ferromagnetic bcc Fe, diamond Ge and orthorhombic S₈.", "Whether the band gap is direct is left open, since the calculated cell, of 80 atoms, is nearly 10 copies of a smaller one, whose bands it folds together.", "Without a U, the gap in r²SCAN of a compound with moments on an open d shell can be several times too narrow."]}, "run_times": {"relaxation_and_ground_state": ["The learned potential PET-OMat, first guess at the structure, which DFT may not use (40 atoms): 8 s on 4 vCPUs (AMD EPYC).", "r²SCAN single point, 20 runs: from 18 s (40 atoms, 25 k-points, light settings) to 4.6 min (80 atoms, 40 k-points, spin-polarised) on 16 vCPUs (AMD EPYC), summing to 25 min.", "r²SCAN relaxation, 3 runs (40 atoms, spin-polarised): from 48 s (24 k-points, 5 steps) to 2.4 min (80 k-points, 3 steps) on 16 vCPUs (AMD EPYC), summing to 4.9 min.", "r²SCAN single point with band energies, 2 runs (80 atoms, 40 k-points, spin-polarised): 8.0 min (bands at 29 k-points) and 12 min (bands at 76 k-points) on 16 vCPUs (AMD EPYC).", "Together these used 13 vCPU-hours."]}}